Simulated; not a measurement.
{"step": "CpH* → (Cp)* + H*", "abbreviations": {"CpH": "cyclopentadiene, C5H6", "Cp": "cyclopentadienyl, C5H5"}, "face": "TiSi(210)", "about": "Part of a network of reactions for the thermal atomic layer deposition of TiSi on itself. The slab was cut from the crystal at rev-vdW-DF2's lattice (a = 6.520, b = 3.632, c = 4.994 Å), and is 8.2 Å thick, with its lowest 56% of atoms held and Si outermost. In rev-vdW-DF2 it had the lowest surface energy of 38 endings of 9 low-index faces that aren't polar, each in its smallest cell, at chemical potentials midway between those of the film's equilibria with its two neighbouring solids. In rev-vdW-DF2's tests of this slab with Cl, CO and an adatom, a finer k-mesh than the energies' moved an energy of adsorption by up to 0.005 eV (0.3%), a wider cell (where the site was the same) by 0.006 eV (0.4%), and more held layers by 0.03 eV (1.6%), where the percentages are of those energies' mean size.", "method": "Plane-wave PAW DFT in our DFT code. rev-vdW-DF2 made the structures and vibrations, from starts that learned potentials proposed, and r²SCAN+rVV10, optB88-vdW and RPBE are single points on those structures. optB88-vdW is close kin to rev-vdW-DF2, so their agreement shows little, and RPBE has no dispersion, so it binds large fragments too weakly. A star marks what is adsorbed. Each fragment is alone in its cell on a clean face, where a film that grows is crowded and rough. Energies are electronic, with no zero-point energy unless they say so. The slab is Ti32Si32, with its lowest 36 atoms held, in a cell of 0.97 nm² by 25 Å, with a dipole correction. Its k-mesh is 2×2 shifted for structures and 3×3 shifted for energies, which are extrapolated from a Gaussian smearing of 0.2 eV. Each energy had a search for lower electronic states. rev-vdW-DF2's also tested for a magnet, and the other methods have spin only where it found one. Wavenumbers are with the slab held still, so by the reduced mass the stretch of a bond to one of its atoms is too low, by up to about half where that atom is much the lighter. Reactants and products are each at their lowest found, and apart, from runs that aren't among those timed here. Free molecules and solids were relaxed in rev-vdW-DF2 too, in cells and meshes of their own, and each method has one cutoff for them and the slab. Atoms count as bonded within 1.22 times the sum of their covalent radii plus 0.1 Å, and hollows of different stacking aren't told apart.", "search": "The learned potential PET-MAD began 18 scans and 40 guesses with the bonds half made, and refined the lowest, which it also tried at 24 other places. Another learned potential climbed from 32 copies of the lowest tops. DFT tried 2 of the lowest paths, and a lower one may exist. Moves between sites and conformers are taken to be faster than the step. One calculator jumped between all these structures, which is the likely cause of any warning on its trajectory's energy.", "known_errors": ["Against 15 barriers of small molecules on Ru, Rh, Ir and NiAl, derived from measurements (three are those of functionals that match molecular beams, one of them RPBE), the mean absolute error was 0.41 eV (46% of the mean size) in rev-vdW-DF2, 0.50 (55%) in r²SCAN+rVV10, 0.35 (39%) in optB88-vdW and 0.16 (18%) in RPBE. On average rev-vdW-DF2 put the 7 from the gas 0.56 eV (77%) too low, the 5 splittings on the surface 0.29 eV (31%) too low and the 3 recombinations 0.28 eV (22%) too high. In rev-vdW-DF2, 29 differences between them of over 0.2 eV (0.87 on average) were 58% off, and 86% had the right sign. So rev-vdW-DF2 missed our pass mark (0.2 eV and 25%, with differences under 50% off and 85% right in sign). RPBE met it. Trends between faces are barely tested. No measured case had a halogen, a precursor or a large ligand, or was on Mo or a silicide.", "A random 162 steps were searched again on PET-MAD alone, about three times as hard and from another seed. In rev-vdW-DF2 its top was over 0.1 eV lower (about 14% of a typical barrier) in 24, and that much higher in 11. Only 10 of the lower ones were converged saddles that lead to the products, and those were at most 0.5 eV lower.", "As a test of the program alone, VASP made r²SCAN+rVV10 single points on the same structures for 1099 steps of smaller fragments without spin. Its barriers differed from our DFT code's by a mean 0.004 eV (0.6% of their mean size), and by at most 0.03."], "outcome": "The top is a saddle that was converged on DFT's forces, with a negative curvature along its mode. DFT relaxations from its two sides gave the structures before and after it. Those could stop at 0.05 eV/Å, so either may be a shelf and no true minimum. The saddle's mode hardly changes the reacting C–H distance, so it's mainly another motion, such as a turn, a slide or an approach to the slab.", "top_above_the_reactants_eV": {"rev-vdW-DF2": 0.32, "r²SCAN+rVV10": 0.37, "optB88-vdW": 0.29, "RPBE": 0.17, "range": "0.20 eV, 70% of their mean size (0.08 eV without RPBE)"}, "top_above_the_free_molecule_eV": {"rev-vdW-DF2": -0.65, "r²SCAN+rVV10": -0.63, "optB88-vdW": -0.64, "RPBE": 0.45, "range": "1.10 eV, 186% of their mean size (0.02 eV without RPBE)", "signs": "differ, but only by RPBE's"}, "reaction_energy_eV": {"rev-vdW-DF2": -0.67, "r²SCAN+rVV10": -0.67, "optB88-vdW": -0.71, "RPBE": -0.75, "range": "0.08 eV, 11% of their mean size (0.04 eV without RPBE)", "signs": "agree"}, "rates": {"about": "By transition-state theory, at kT/h over the highest in free energy of the top and the two sides, with no tunnelling, diffusion or count of equivalent paths. Where two fragments meet, a constant is per site, and is to be multiplied by both coverages. The adsorbate's atoms vibrate harmonically on a rigid slab, with imaginary modes and those under 50 cm⁻¹ raised to that, which understates the entropy of what is loosely bound.", "°C": [200, 300, 400], "forward": {"rev-vdW-DF2_zero_point_change_to_the_top_eV": -0.02, "rev-vdW-DF2_prefactor_over_the_top_at_300_°C_per_s": "1.1e+13", "log10_rate_constant_per_s": {"rev-vdW-DF2": [9.8, 10.4, 10.8], "r²SCAN+rVV10": [9.3, 10.0, 10.5], "optB88-vdW": [10.2, 10.7, 11.1], "RPBE": [11.5, 11.8, 12.0], "range": [2.2, 1.8, 1.5], "range_without_RPBE": [0.9, 0.7, 0.6]}}, "backward": {"rev-vdW-DF2_zero_point_change_to_the_top_eV": 0.04, "rev-vdW-DF2_prefactor_over_the_top_at_300_°C_per_s": "6.4e+12", "log10_rate_constant_per_s": {"rev-vdW-DF2": [1.7, 3.7, 5.0], "r²SCAN+rVV10": [1.2, 3.3, 4.7], "optB88-vdW": [1.6, 3.6, 5.0], "RPBE": [2.5, 4.3, 5.6], "range": [1.3, 1.0, 0.9], "range_without_RPBE": [0.5, 0.4, 0.3]}}, "from_the_gas": {"about": "Of an ideal gas that is trapped at every collision, and then either leaves or takes this step, on 15 sites a nm².", "collisions_per_site_and_s_at_10_Pa": [9900.0, 9000.0, 8300.0], "log10_chance_per_collision": {"rev-vdW-DF2": [0.0, -0.1, -0.3], "r²SCAN+rVV10": [0.0, -0.1, -0.4], "optB88-vdW": [0.0, -0.1, -0.3], "RPBE": [-9.9, -8.9, -8.2], "range": [9.9, 8.8, 7.9], "range_without_RPBE": [0.0, 0.0, 0.1]}}}, "in_rev-vdW-DF2": {"apart": {"CpH*": "C to 1 Ti (×2); C to 2 Ti; C to 1 Si and 1 Ti", "(Cp)*": "C to 1 Ti (×5)", "H*": "H to 1 Si and 2 Ti"}, "along_the_path": {"before": {"eV_against_the_top_on_the_structures_mesh": -0.29, "parting_C7–H9_Å": 1.11, "bonded": "C to 1 Ti (×3); C to 1 Si and 1 Ti"}, "top": {"eV_against_the_top_on_the_structures_mesh": 0.0, "parting_C7–H9_Å": 1.13, "bonded": "C to 1 Ti (×5)"}, "after": {"eV_against_the_top_on_the_structures_mesh": -0.8, "parting_C7–H9_Å": 2.35, "bonded": "C to 1 Ti (×5); H to 1 Si and 2 Ti"}}, "at_the_top": {"bonds_to_the_slab_Å": {"C1–Ti(s)": [2.42], "C3–Ti(s)": [2.45], "C5–Ti(s)": [2.37], "C7–Ti(s)": [2.46], "C10–Ti(s)": [2.33]}, "own_bonds_Å": {"C1–C3": 1.43, "C3–C5": 1.4, "C5–C7": 1.51, "C1–C10": 1.41, "C7–C10": 1.51}, "bader_charge_e": -0.36, "bader_charges_e": {"C1": -0.12, "C3": -0.11, "C5": -0.19, "C7": -0.06, "C10": -0.19}, "work_function_eV": {"clean": 4.59, "with_it": 3.75}, "d_band_centre_of_the_bonded_atoms_when_clean_eV": 0.99, "largest_move_of_a_slab_atom_Å": 0.67, "wavenumbers_cm-1": "218i 78 93 116 203 249 326 542 715 734 772 793 830 836 892 902 940 1029 1041 1048 1063 1204 1246 1330 1367 1381 1431 2616 2882 3120 3129 3138 3143", "structure_Å": "C1 0.00 0.00 2.36; H2 0.85 -0.68 2.42; C3 0.09 1.43 2.33; H4 1.02 1.98 2.43; C5 -1.18 1.98 2.22; H6 -1.42 3.04 2.27; C7 -2.20 0.88 2.38; H8 -2.79 0.95 3.32; H9 -2.99 0.93 1.58; C10 -1.36 -0.37 2.30; H11 -1.74 -1.37 2.51; Ti(s) -0.97 0.69 0.25"}}, "notes": ["In RPBE the reactant lies above the free molecule at this structure, so that method's rates here mean little.", "No barrier was sought between the gas and its adsorbed state."], "run_times": ["a search for a fragment's poses with the learned potential PET-MAD (75 atoms): 512 s on 16 vCPUs (AMD EPYC).", "a search for a step's saddles with the learned potential PET-MAD (75 atoms): 846 s on 16 vCPUs (AMD EPYC).", "rev-vdW-DF2 search for a saddle and its ends in our DFT code, with the learned potential PET-MAD choosing the steps (75 atoms): 2,228 s on 16 vCPUs (Intel Xeon).", "rev-vdW-DF2 relaxation of a slab in our DFT code (64 atoms): 52 s on 16 vCPUs (Intel Xeon).", "rev-vdW-DF2 single point on a slab in our DFT code, with a search for lower electronic states, 3 runs (64 to 75 atoms): 60 to 310 s each on 16 vCPUs (AMD EPYC, Intel Xeon).", "r²SCAN+rVV10 single point on a slab in our DFT code, with a search for lower electronic states, 2 runs (64 to 75 atoms): 150 to 346 s each on 16 vCPUs (Intel Xeon).", "optB88-vdW single point on a slab in our DFT code, with a search for lower electronic states, 2 runs (64 to 75 atoms): 62 to 72 s each on 16 vCPUs (Intel Xeon).", "RPBE single point on a slab in our DFT code, with a search for lower electronic states, 2 runs (64 to 75 atoms): 32 to 50 s each on 16 vCPUs (Intel Xeon).", "searches for saddles and their ends with a learned potential, and not DFT (75 atoms): 23 s on one shared H100.", "rev-vdW-DF2 force constants of an adsorbate by finite differences in our DFT code, 2 runs (75 atoms): 251 to 395 s each on 16 vCPUs (AMD EPYC)."]}